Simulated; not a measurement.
{"formula": "CsHg3Cl7", "space_group": "C2/m", "property": "band gap", "method": {"name": "HSE06, without phonons or spin–orbit coupling, but for the values that name the coupling", "program": "dft", "known_error": "In our tests on 150 semiconductors to which it gave 1 to 4 eV, HSE06 missed the measured gap by 0.3 eV on average, and was up to about 1 eV too narrow in ionic ones."}, "notes": ["HSE06's band edges were sought on its k-mesh, at points where the ground state's bands lie at or near their edges, and where its own levels pointed to a narrower gap. So a place that symmetry doesn't fix is usually taken from those bands, and is only rough.", "The change that spin–orbit coupling makes to the gap is from HSE06 made self-consistent with it.", "Coordinates of k are in the reciprocal axes of the conventional cell."], "caution": "The crystal's structure or ground state is in some doubt; see the notes after the results.", "structure": {"cell": {"a": 8.708, "b": 10.61, "c": 6.606, "beta": 93.34}, "sites": [["Cs", "2a", 0, 0, 0], ["Hg", "2b", 0, 0.5, 0], ["Hg", "4h", 0, 0.2649, 0.5], ["Cl", "2c", 0, 0, 0.5], ["Cl", "4i", 0.3507, 0, 0.2828], ["Cl", "8j", 0.1686, 0.2881, 0.231]], "relaxed_in": "r²SCAN+rVV10", "starting_structure": "a calculated one from the Alexandria database"}, "values": {"band_gap_eV": 3.47, "gap_type": "indirect", "valence_top_at": "near k = (0.38, 0.63, −0.13)", "conduction_bottom_at": "Γ", "least_direct_gap_eV": 3.56, "least_direct_gap_at": "Γ", "band_gap_with_spin_orbit_eV": 3.45, "least_direct_gap_with_spin_orbit_eV": 3.55}, "ground_state": {"method": "r²SCAN+rVV10", "program": "dft", "energy_above_hull_meV_per_atom": 22, "band_gap_eV": 2.62, "band_gap_with_spin_orbit_eV": 2.61, "magnetic_order": "none"}, "notes_on_the_results": {"notes": ["The remaining notes are on the crystal's structure and ground state.", "The crystal's strongest bonds, judged by their lengths, formed layers before its relaxation, and now form a three-dimensional network."]}, "run_times": {"this_property": ["HSE06 single point with band energies, 2 runs (11 atoms): 9 s (18 k-points, bands at 1 k-point) and 14 s (36 k-points, bands at 5 k-points) on 16 vCPUs (AMD EPYC).", "HSE06+SOC single point with band energies (11 atoms, 18 k-points, bands at 1 k-point): 59 s on 16 vCPUs (AMD EPYC).", "Together these used 22 vCPU-minutes."]}}